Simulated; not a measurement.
{"case": "Tl in place of Ge at the interface of GaAs on Ge(110)", "method": "The results below are calculated by density functional theory, and not measured. Each follows the name of its functional. The learned potential PET-MAD relaxed 122 starting structures. From its lowest and displacements of the best, r²SCAN in our DFT code (PAW, 500 eV, Gaussian smearing of 0.1 eV) relaxed 14 to 0.02 eV/Å on a shifted 3×2 k-mesh, and gave the listed sites' values on 8×6. The cell keeps the clean superlattice's size. HSE06, also in our DFT code, ran on the whole cell at r²SCAN's structures. Its value is its difference from r²SCAN on 3×2, added to r²SCAN's. Taking that on 2×2 instead moves the energies and shifts that are given by up to 0.01 eV. Band edges are the bulk crystal's in the same functional, placed in the cell by the potential at its atoms. A site has spin only where a moment is given. Nothing has spin–orbit coupling.", "check_against_measurements": "Eight partition energies, of B, P and As between Si or Ge and SiGe and of Be and Zn at junctions on GaAs and InP, were compared with values worked out from measured concentrations, after scaling to the measured alloy where that differed. r²SCAN had the preferred side right in all eight and missed them by 0.05 eV (root mean square), and HSE06 by 0.07 eV, against 0.12 eV for guessing no preference. Arsenic was tested only against Ge, and the values on Si are means over two ordered alloys, of which that with 25% Ge gave P no preference. No measurement tested the segregation energies to the interface itself, the shifts, the offsets, any interstitial, any other dopant or host, or any other sort of junction.", "numerical_checks": "In 13 cases at such junctions, r²SCAN single points in VASP came within 0.02 eV of our DFT code's for one segregation energy each and any shift, and a finer k-mesh moved those by up to 0.02 eV. A longer search found no lower site for that energy. In eight more, with Li, Na, Cu, Br, Tl, Pb, Sc and Cd, r²SCAN in VASP came within 0.03 eV.", "limits": "This is one ordered interface at 0 K, with one dopant atom in each cell. It has no steps, dislocations, vacancies, clusters or second phases, which can dominate a real sample, and nothing tests whether so much of the dopant would dissolve.", "interface": "Calculated figures here are r²SCAN's, unless another method is named. The cell is a coherent (110) superlattice of 28 Å of Ge and 28 Å of GaAs, in the diamond and zinc-blende structures, at r²SCAN's lattice constant of Ge (a = 5.676 Å). The GaAs is stretched by 0.2% in the plane. Each interface has as many Ge–Ga as Ge–As bonds, and so is neutral. The atoms and the period were relaxed in r²SCAN from the ideal lattice's sites. No intermixed or stepped interface was tried, and there are no dislocations.", "definitions": "The segregation energy is that of the cell with Tl on the lowest site found at the interface, less that with it on the lowest found in one side's interior, both in place of Ge. It is negative where the dopant prefers the interface, which reaches from about 4.0 Å under the boundary to 4.0 Å over it. The boundary is the height at which Ge, below, meets GaAs. The energies in sites count from that lowest site at the interface. Every cell is neutral and has one dopant, so in an interior too the dopants form a sheet. Its carriers can pass to the other side, 1 to 2 nm away, so that reference isn't a bulk crystal's at a set Fermi level. The shift is the rise that the dopant gives to the bands of GaAs against those of Ge, from the electrostatic potential at each side's deep atoms, followed along its slope to the boundary. Only one of the cell's two interfaces is doped. An offset is the edge of GaAs less that of Ge. Tl was also tried as an interstitial, with DFT only where the potential put that near the lowest. Sites that replace different atoms are compared at the chemical potentials that the crystals Ge and GaAs set. It wasn't tried in place of As or Ga, where it may lie lower.", "warnings": ["There is no value at a lower density, so how far the results are from a lone dopant's is untested."], "dopant_density_in_1e14_per_cm2": 1.46, "segregation_energy_eV": {"from the interior of Ge": {"r2SCAN": -0.14, "HSE06": -0.13}}, "band_offset_shift_eV": {"r2SCAN": null, "HSE06": null}, "lowest_site_at_the_interface": {"relaxed_in": "r2SCAN", "place": "the first atomic layer of Ge", "sort": "in place of Ge", "height_over_the_boundary_A": -1.1, "neighbours": "3 Ge at 2.60 to 2.65 Å and 1 As at 2.65 Å", "replaces_atom": 82}, "band_offsets_eV": {"r2SCAN": {"clean": {"valence": -0.52, "conduction": 0.06}}, "HSE06": {"clean": {"valence": -0.56, "conduction": 0.02}}}, "sites": [{"relaxed_in": "r2SCAN", "place": "the interior of Ge", "sort": "in place of Ge", "height_over_the_boundary_A": -15.0, "neighbours": "4 Ge at 2.60 to 2.64 Å", "replaces_atom": 37, "counts_as_the_interface": false, "energy_eV": {"r2SCAN": 0.14, "HSE06": 0.13}}, {"relaxed_in": "r2SCAN", "place": "the fourth atomic layer of Ge", "sort": "in place of Ge", "height_over_the_boundary_A": -7.0, "neighbours": "4 Ge at 2.60 to 2.64 Å", "replaces_atom": 61, "counts_as_the_interface": false, "energy_eV": {"r2SCAN": 0.13}}, {"relaxed_in": "r2SCAN", "place": "the second atomic layer of Ge", "sort": "in place of Ge", "height_over_the_boundary_A": -3.0, "neighbours": "4 Ge at 2.59 to 2.64 Å", "replaces_atom": 76, "counts_as_the_interface": true, "energy_eV": {"r2SCAN": 0.11, "HSE06": 0.1}, "band_offset_shift_eV": {"r2SCAN": null, "HSE06": null}}, {"relaxed_in": "r2SCAN", "place": "the second atomic layer of Ge", "sort": "in place of Ge", "height_over_the_boundary_A": -3.0, "neighbours": "4 Ge at 2.58 to 2.64 Å", "replaces_atom": 73, "counts_as_the_interface": true, "energy_eV": {"r2SCAN": 0.2}, "band_offset_shift_eV": {"r2SCAN": null}}, {"relaxed_in": "r2SCAN", "place": "the first atomic layer of Ge", "sort": "in place of Ge", "height_over_the_boundary_A": -1.1, "neighbours": "3 Ge at 2.60 to 2.65 Å and 1 As at 2.65 Å", "replaces_atom": 82, "counts_as_the_interface": true, "energy_eV": {"r2SCAN": 0.0, "HSE06": 0.0}, "band_offset_shift_eV": {"r2SCAN": null, "HSE06": null}}, {"relaxed_in": "r2SCAN", "place": "the first atomic layer of Ge", "sort": "in place of Ge", "height_over_the_boundary_A": -0.9, "neighbours": "1 Ga at 2.56 Å and 3 Ge at 2.59 to 2.64 Å", "replaces_atom": 79, "counts_as_the_interface": true, "energy_eV": {"r2SCAN": 0.32}, "band_offset_shift_eV": {"r2SCAN": null}}], "change_in_an_electrons_potential_energy": {"about": "In r²SCAN, with the dopant on that lowest site: the median over the other atoms in slices of 4 Å, against the deep atoms of Ge.", "height_over_the_boundary_A": [-26, -22, -18, -14, -10, -6, -2, 2, 6, 10, 14, 18, 22, 26], "eV": [-0.01, -0.02, -0.03, -0.01, 0.02, 0.08, 0.17, 0.22, 0.19, 0.15, 0.11, 0.08, 0.04, 0.01]}, "why_null": ["For r²SCAN's shift, HSE06's shift and a shift in sites: the doped cell has a partly filled band or bent bands, so that the shift depends on where it's read."], "structures": {"about": "Cartesian positions in Å, both relaxed in r²SCAN. The doped one has the lowest site at the interface, and began from PET-MAD's relaxed structure. Atoms count from 1.", "cell": [[6.9517, 0.0, 0.0], [0.0, 9.8311, 0.0], [0.0, 0.0, 56.123]], "boundary_z": 27.78, "clean": ["Ge 0.019 -0.013 0.738", "Ge 2.336 3.264 0.738", "Ge 4.653 6.541 0.738", "Ge 4.656 8.997 0.683", "Ge 0.021 2.443 0.683", "Ge 2.338 5.720 0.683", "Ge 1.227 8.964 2.706", "Ge 3.544 2.410 2.706", "Ge 5.861 5.687 2.706", "Ge 3.544 -0.049 2.719", "Ge 5.862 3.228 2.719", "Ge 1.227 6.505 2.719", "Ge 4.695 8.970 4.725", "Ge 0.060 2.416 4.725", "Ge 2.377 5.693 4.725", "Ge 0.061 -0.043 4.710", "Ge 2.378 3.234 4.710", "Ge 4.695 6.511 4.710", "Ge 3.538 -0.044 6.728", "Ge 5.855 3.233 6.728", "Ge 1.221 6.511 6.728", "Ge 1.220 8.970 6.718", "Ge 3.537 2.415 6.718", "Ge 5.854 5.692 6.718", "Ge 0.062 -0.043 8.726", "Ge 2.379 3.234 8.726", "Ge 4.696 6.511 8.726", "Ge 4.695 8.970 8.732", "Ge 0.061 2.416 8.732", "Ge 2.378 5.693 8.733", "Ge 1.219 8.970 10.732", "Ge 3.537 2.416 10.732", "Ge 5.854 5.693 10.732", "Ge 3.538 -0.043 10.737", "Ge 5.855 3.234 10.737", "Ge 1.220 6.511 10.737", "Ge 4.695 8.970 12.743", "Ge 0.060 2.416 12.743", "Ge 2.378 5.693 12.743", "Ge 0.061 -0.044 12.738", "Ge 2.379 3.234 12.738", "Ge 4.696 6.511 12.738", "Ge 3.537 -0.043 14.748", "Ge 5.854 3.234 14.748", "Ge 1.220 6.511 14.748", "Ge 1.219 8.970 14.744", "Ge 3.536 2.416 14.744", "Ge 5.853 5.693 14.744", "Ge 0.061 -0.043 16.750", "Ge 2.378 3.234 16.750", "Ge 4.696 6.511 16.750", "Ge 4.695 8.970 16.755", "Ge 0.060 2.416 16.755", "Ge 2.377 5.693 16.755", "Ge 1.218 8.970 18.755", "Ge 3.536 2.416 18.755", "Ge 5.853 5.693 18.755", "Ge 3.537 -0.043 18.761", "Ge 5.854 3.234 18.761", "Ge 1.219 6.511 18.761", "Ge 4.695 8.970 20.769", "Ge 0.060 2.416 20.769", "Ge 2.377 5.693 20.769", "Ge 0.061 -0.043 20.759", "Ge 2.378 3.234 20.759", "Ge 4.696 6.511 20.759", "Ge 3.536 -0.043 22.777", "Ge 5.853 3.234 22.777", "Ge 1.218 6.511 22.777", "Ge 1.218 8.970 22.762", "Ge 3.535 2.416 22.762", "Ge 5.852 5.694 22.762", "Ge 0.068 -0.048 24.769", "Ge 2.385 3.229 24.769", "Ge 4.702 6.506 24.769", "Ge 4.702 8.964 24.782", "Ge 0.067 2.410 24.782", "Ge 2.384 5.687 24.782", "Ge 1.179 8.997 26.805", "Ge 3.496 2.443 26.805", "Ge 5.813 5.721 26.805", "Ge 3.494 -0.013 26.750", "Ge 5.811 3.264 26.750", "Ge 1.176 6.541 26.750", "As 4.599 9.035 28.805", "As -0.036 2.481 28.805", "As 2.282 5.759 28.805", "Ga -0.019 0.012 28.759", "Ga 2.298 3.289 28.759", "Ga 4.615 6.566 28.759", "Ga 3.405 0.049 30.794", "Ga 5.722 3.326 30.794", "Ga 1.087 6.603 30.794", "As 1.091 9.059 30.805", "As 3.408 2.505 30.805", "As 5.725 5.782 30.805", "Ga -0.062 0.042 32.807", "Ga 2.255 3.319 32.807", "Ga 4.572 6.596 32.807", "As 4.573 9.054 32.792", "As -0.061 2.500 32.792", "As 2.256 5.777 32.792", "As 1.098 9.054 34.805", "As 3.415 2.500 34.805", "As 5.732 5.777 34.805", "Ga 3.414 0.042 34.797", "Ga 5.731 3.319 34.797", "Ga 1.097 6.596 34.797", "As 4.574 9.053 36.799", "As -0.061 2.499 36.799", "As 2.257 5.776 36.800", "Ga -0.061 0.042 36.806", "Ga 2.256 3.319 36.806", "Ga 4.573 6.596 36.806", "Ga 3.414 0.042 38.802", "Ga 5.732 3.319 38.802", "Ga 1.097 6.596 38.802", "As 1.098 9.053 38.806", "As 3.416 2.499 38.806", "As 5.733 5.776 38.806", "Ga -0.061 0.042 40.807", "Ga 2.256 3.319 40.807", "Ga 4.573 6.596 40.807", "As 4.574 9.053 40.804", "As -0.060 2.499 40.804", "As 2.257 5.776 40.804", "As 1.098 9.053 42.808", "As 3.416 2.499 42.808", "As 5.733 5.776 42.808", "Ga 3.415 0.042 42.805", "Ga 5.732 3.319 42.805", "Ga 1.097 6.596 42.805", "As 4.574 9.053 44.806", "As -0.060 2.499 44.806", "As 2.257 5.776 44.806", "Ga -0.061 0.042 44.810", "Ga 2.256 3.319 44.810", "Ga 4.573 6.596 44.810", "Ga 3.414 0.042 46.806", "Ga 5.732 3.319 46.806", "Ga 1.097 6.596 46.806", "As 1.098 9.054 46.812", "As 3.415 2.500 46.812", "As 5.733 5.777 46.812", "Ga -0.062 0.042 48.815", "Ga 2.255 3.319 48.815", "Ga 4.573 6.596 48.815", "As 4.574 9.054 48.806", "As -0.061 2.500 48.806", "As 2.257 5.777 48.806", "As 1.098 9.054 50.819", "As 3.415 2.500 50.820", "As 5.732 5.777 50.820", "Ga 3.414 0.043 50.805", "Ga 5.731 3.320 50.805", "Ga 1.097 6.597 50.805", "As 4.567 9.059 52.807", "As -0.068 2.505 52.807", "As 2.250 5.782 52.807", "Ga -0.071 0.049 52.818", "Ga 2.246 3.326 52.818", "Ga 4.564 6.603 52.818", "Ga 3.457 0.012 54.852", "Ga 5.774 3.289 54.852", "Ga 1.140 6.566 54.852", "As 1.124 9.036 54.806", "As 3.441 2.481 54.806", "As 5.758 5.758 54.806"], "doped": ["Ge 0.029 -0.015 0.704", "Ge 2.346 3.262 0.704", "Ge 4.663 6.539 0.704", "Ge 4.667 8.995 0.649", "Ge 0.033 2.441 0.649", "Ge 2.350 5.718 0.649", "Ge 1.237 8.962 2.669", "Ge 3.554 2.407 2.669", "Ge 5.871 5.684 2.669", "Ge 3.553 -0.050 2.680", "Ge 5.871 3.227 2.681", "Ge 1.236 6.504 2.681", "Ge 4.704 8.967 4.683", "Ge 0.069 2.413 4.685", "Ge 2.386 5.690 4.685", "Ge 0.069 -0.045 4.669", "Ge 2.386 3.232 4.670", "Ge 4.703 6.509 4.669", "Ge 3.544 -0.046 6.681", "Ge 5.862 3.231 6.684", "Ge 1.227 6.508 6.684", "Ge 1.228 8.966 6.673", "Ge 3.545 2.412 6.675", "Ge 5.862 5.689 6.675", "Ge 0.067 -0.046 8.676", "Ge 2.384 3.231 8.678", "Ge 4.701 6.508 8.678", "Ge 4.702 8.966 8.681", "Ge 0.068 2.412 8.685", "Ge 2.385 5.689 8.685", "Ge 1.226 8.965 10.679", "Ge 3.543 2.411 10.682", "Ge 5.860 5.688 10.682", "Ge 3.542 -0.047 10.680", "Ge 5.859 3.230 10.686", "Ge 1.224 6.507 10.686", "Ge 4.700 8.964 12.679", "Ge 0.066 2.410 12.689", "Ge 2.382 5.688 12.689", "Ge 0.064 -0.048 12.681", "Ge 2.382 3.230 12.686", "Ge 4.699 6.506 12.685", "Ge 3.539 -0.047 14.676", "Ge 5.857 3.228 14.692", "Ge 1.222 6.507 14.692", "Ge 1.224 8.964 14.683", "Ge 3.541 2.410 14.689", "Ge 5.858 5.686 14.688", "Ge 0.062 -0.049 16.685", "Ge 2.381 3.229 16.694", "Ge 4.697 6.506 16.690", "Ge 4.699 8.963 16.671", "Ge 0.064 2.409 16.696", "Ge 2.381 5.685 16.695", "Ge 1.224 8.959 18.683", "Ge 3.539 2.409 18.697", "Ge 5.856 5.685 18.693", "Ge 3.535 -0.048 18.665", "Ge 5.856 3.228 18.702", "Ge 1.221 6.503 18.701", "Ge 4.696 8.962 20.653", "Ge 0.067 2.400 20.701", "Ge 2.381 5.684 20.708", "Ge 0.057 -0.050 20.681", "Ge 2.382 3.225 20.709", "Ge 4.697 6.503 20.699", "Ge 3.540 -0.057 22.650", "Ge 5.861 3.206 22.714", "Ge 1.212 6.529 22.707", "Ge 1.223 8.978 22.680", "Ge 3.536 2.404 22.716", "Ge 5.864 5.654 22.688", "Ge 0.049 -0.063 24.695", "Ge 2.380 3.272 24.717", "Ge 4.733 6.476 24.695", "Ge 4.711 8.906 24.592", "Ge 0.059 2.404 24.739", "Ge 2.376 5.722 24.710", "Ge 1.000 8.971 26.777", "Ge 3.467 2.622 26.785", "Ge 5.809 5.737 26.781", "Tl 3.492 0.021 26.693", "Ge 5.827 3.286 26.725", "Ge 1.189 6.550 26.722", "As 4.638 9.008 28.933", "As -0.029 2.493 28.786", "As 2.283 5.828 28.809", "Ga -0.032 0.013 28.808", "Ga 2.292 3.369 28.767", "Ga 4.651 6.583 28.786", "Ga 3.446 0.054 30.857", "Ga 5.739 3.324 30.796", "Ga 1.092 6.648 30.804", "As 1.132 9.094 30.833", "As 3.421 2.516 30.790", "As 5.751 5.768 30.817", "Ga -0.038 0.057 32.827", "Ga 2.276 3.334 32.796", "Ga 4.591 6.610 32.808", "As 4.604 9.066 32.849", "As -0.039 2.507 32.796", "As 2.275 5.792 32.788", "As 1.126 9.062 34.820", "As 3.434 2.512 34.802", "As 5.753 5.787 34.807", "Ga 3.438 0.054 34.831", "Ga 5.750 3.332 34.795", "Ga 1.118 6.607 34.795", "As 4.598 9.062 36.824", "As -0.040 2.508 36.797", "As 2.278 5.786 36.798", "Ga -0.040 0.051 36.811", "Ga 2.275 3.330 36.800", "Ga 4.593 6.606 36.805", "Ga 3.434 0.051 38.813", "Ga 5.751 3.327 38.796", "Ga 1.117 6.605 38.797", "As 1.120 9.061 38.810", "As 3.435 2.508 38.801", "As 5.754 5.783 38.804", "Ga -0.042 0.049 40.804", "Ga 2.275 3.327 40.798", "Ga 4.592 6.603 40.800", "As 4.595 9.059 40.809", "As -0.041 2.506 40.798", "As 2.277 5.783 40.798", "As 1.118 9.059 42.803", "As 3.434 2.505 42.799", "As 5.752 5.781 42.800", "Ga 3.433 0.048 42.801", "Ga 5.750 3.325 42.794", "Ga 1.115 6.602 42.795", "As 4.593 9.057 44.799", "As -0.042 2.503 44.794", "As 2.275 5.780 44.794", "Ga -0.044 0.047 44.799", "Ga 2.273 3.324 44.796", "Ga 4.590 6.600 44.797", "Ga 3.431 0.045 46.793", "Ga 5.748 3.322 46.790", "Ga 1.114 6.599 46.790", "As 1.116 9.056 46.799", "As 3.433 2.502 46.797", "As 5.750 5.779 46.798", "Ga -0.046 0.044 48.796", "Ga 2.271 3.321 48.795", "Ga 4.588 6.598 48.795", "As 4.591 9.055 48.790", "As -0.044 2.501 48.788", "As 2.273 5.778 48.788", "As 1.114 9.054 50.799", "As 3.431 2.500 50.798", "As 5.748 5.777 50.798", "Ga 3.429 0.043 50.783", "Ga 5.746 3.320 50.782", "Ga 1.111 6.597 50.782", "As 4.582 9.057 52.782", "As -0.053 2.503 52.781", "As 2.265 5.780 52.781", "Ga -0.057 0.049 52.791", "Ga 2.260 3.326 52.791", "Ga 4.577 6.603 52.791", "Ga 3.469 0.011 54.821", "Ga 5.786 3.288 54.821", "Ga 1.152 6.565 54.821", "As 1.137 9.033 54.777", "As 3.454 2.479 54.777", "As 5.771 5.756 54.777"]}, "run_times": ["r²SCAN relaxation in our DFT code, 15 runs (168 atoms): 237 to 651 s each on 16 vCPUs (AMD EPYC, Intel Xeon).", "search of the dopant's sites with the learned potential PET-MAD (168 atoms): 295 s on 16 vCPUs (AMD EPYC).", "r²SCAN single point in our DFT code, 14 runs (168 atoms): 106 to 592 s each on 16 vCPUs (AMD EPYC).", "r²SCAN single point in our DFT code, 7 runs (168 atoms): 612 to 681 s each on 32 vCPUs (AMD EPYC).", "HSE06 single point in our DFT code, 4 runs (168 atoms): 229 to 368 s each on 60 vCPUs (Intel Xeon).", "HSE06 single point in our DFT code, 4 runs (168 atoms): 184 to 241 s each on 32 vCPUs (AMD EPYC).", "r²SCAN band edges of a bulk crystal in our DFT code, 4 runs (2 atoms): 4 to 11 s each on 16 vCPUs (AMD EPYC).", "HSE06 band edges of a bulk crystal in our DFT code, 2 runs (2 atoms): 6 to 10 s each on 16 vCPUs (AMD EPYC)."]}